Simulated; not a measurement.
{"formula": "CaAu4Cd2", "space_group": "I4/mmm", "property": "phonon-limited electrical resistivity", "method": {"name": "Harmonic phonons and their coupling to the electrons by linear response in PBEsol, with spin–orbit coupling, and then the Boltzmann equation, whose result our own script scales to the converged plasma energy", "program": "dft", "known_error": "In our tests on 16 heavy metals it gave 0.6 to 1.3 times the measured resistivities, and typically 0.85 times."}, "notes": ["The mesh of phonons stands for a supercell 16 Å wide. The electrons' smearing of 0.4 eV, with which the phonons were calculated, can hide a weak charge-density wave. For the sums over the Fermi surface, the phonons and their coupling were interpolated onto a much denser mesh.", "The resistivity that is given without an axis is the inverse of the conductivity's mean over directions, the mean free path is a mean too, and the plasma energy a root mean square.", "In our tests on 19 superconductors, which were without spin–orbit coupling, λ in PBEsol missed the value inferred from experiment by a factor of 1.4 on average.", "It's in PBEsol since we don't run r²SCAN's linear response with spin–orbit coupling."], "caution": "Some of these results are doubtful; see the notes after them.", "structure": {"cell": {"a": 7.153, "c": 5.556}, "sites": [["Ca", "2a", 0, 0, 0], ["Au", "8h", 0.3032, 0.3032, 0], ["Cd", "4d", 0, 0.5, 0.25]], "relaxed_in": "r²SCAN", "starting_structure": "a calculated one from the Materials Project"}, "values": {"resistivity_300K_microohm_cm": 14, "resistivity_by_axis_300K_microohm_cm": {"a": 12, "c": 17}, "resistivity_rise_300K_percent_per_K": 0.34, "resistivity_77K_microohm_cm": 2.9, "resistivity_of_8nm_wire_along_best_of_three_axes_300K_microohm_cm": 30, "current_weighted_mean_free_path_300K_nm": 13, "drude_lifetime_300K_fs": 14, "electronic_thermal_conductivity_by_wiedemann_franz_300K_W_per_m_K": 54, "plasma_energy_eV": 5.2, "plasma_energy_by_axis_eV": {"a": 5.3, "c": 4.8}, "root_mean_square_fermi_speed_1e6_m_per_s": 0.81, "states_of_both_spins_at_fermi_level_per_eV_per_atom": 0.31, "electron_phonon_coupling_lambda": 0.29, "transport_electron_phonon_coupling": 0.3, "phonon_energy_below_which_half_of_the_transport_coupling_lies_meV": 7.7, "phonon_energy_below_which_half_of_the_resistivity_at_77K_lies_meV": 7.2}, "ground_state": {"method": "r²SCAN", "program": "dft", "energy_above_hull_meV_per_atom": 0, "magnetic_order": "none"}, "notes_on_the_results": {"notes": ["The values aren't for the structure given, but for the one to which it relaxes again in PBEsol without spin–orbit coupling, where its volume is 2.8% smaller.", "In μΩ cm, the resistivity is 1207 times the transport coupling, λ_tr, over the square of the plasma energy in eV, times 0.99 for how fully 300 K excites the phonons, and times 1.01 for the rest: the current favours the states that scatter least, and the bands change within kT of the Fermi level. The rise with temperature and the value at 77 K are by Ziman's formula, which at 77 K lay 10 to 80% above the full Boltzmann equation in our tests.", "The wire is a square one along a, the best of three directions at right angles, whose walls scatter every electron diffusely. Wires in other directions may differ: in our two tests on cubic metals, they gave up to 7% more in NiAl, and about twice as much in ReO₃.", "The mean free path isn't scaled to the converged plasma energy, and its convergence with the mesh for the Fermi surface wasn't checked. With an eighth of the points on the mesh for the Fermi surface, the resistivity comes out within 1%, and the wire's differs by under 1%. The full mesh's density of states is within 3% of the converged one. The phonons' own mesh wasn't refined. The phonons were calculated directly at none of the wavevectors that would double the primitive cell, so an instability there could be missed."]}, "run_times": {"this_property": ["PBEsol single point, 2 runs (7 atoms): 8 s (4×4×4 k-mesh) and 21 s (9×9×9 k-mesh) on 4 vCPUs.", "PBEsol relaxation (7 atoms, 256 k-points, 5 steps): 17 s on 4 vCPUs (AMD EPYC 7R32).", "PBEsol+SOC DFPT electron–phonon coupling with its ground state, Boltzmann resistivity and Eliashberg equations (7 atoms, 6×6×6 k-mesh, 3×3×3 q-mesh, 16×16×16 fine k- and q-mesh): 29 min on 60 vCPUs (Intel Xeon).", "Together these used 30 vCPU-hours."]}}